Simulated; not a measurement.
{"formula": "SnF2", "space_group": "P4_12_12", "property": "Raman spectrum", "method": {"name": "harmonic modes at Γ, from force constants, Born charges and Raman tensors by perturbation theory in r²SCAN, with Placzek's formula for a powder's areas at 532 nm and 300 K, off resonance", "program": "The DFT code, with our own scripts for the modes, their symmetries and their areas", "known_error": "In our tests on 40 insulators, half of 110 measured Raman lines were met within 1.4%, and nine in ten within 7%; the line of largest area was the one that is measured strongest in 8 of 10 crystals (whose spectra we took from memory), and no efficiency was set against a measured one."}, "notes": ["Strongest means of largest area. Widths aren't calculated, and a narrow line may stand taller.", "Only a few kinds of bond are examined in naming a mode's motion, so it may also stretch others.", "Wavevectors q are in the reciprocal axes of the conventional cell.", "The values leave out spin–orbit coupling.", "The remaining notes are on the crystal's structure and ground state.", "A real form can lie above another if it is made at high pressure or temperature. DFT can also misrank two forms, as r²SCAN puts rutile above anatase, and hcp Co above bcc.", "The gap of a halide in r²SCAN is typically 25 to 35% too narrow, by our tests."], "caution": "Some of these results are doubtful; see the notes after them.", "structure": {"cell": {"a": 5.056, "c": 8.594}, "sites": [["Sn", "4a", 0.0024, 0.0024, 0], ["F", "8b", 0.1349, 0.2789, 0.6569]], "relaxed_in": "r²SCAN", "starting_structure": "a calculated one from the Materials Project"}, "values": {"lines_allowed_by_symmetry": 21, "strongest_line_cm-1": 372, "strongest_line_percent_of_area": 28, "strongest_line_efficiency_1e-9_per_cm_per_sr": 93, "total_efficiency_1e-9_per_cm_per_sr": 330, "lines": [{"frequency_cm-1": 34, "symmetry": "B1", "area_percent_of_strongest": null, "kinetic_energy_and_motion": "Sn 55%, F 45%"}, {"frequency_cm-1": 42, "symmetry": "E", "area_percent_of_strongest": null, "kinetic_energy_and_motion": "F 90%"}, {"frequency_cm-1": 72, "symmetry": "A1", "area_percent_of_strongest": 82, "kinetic_energy_and_motion": "F 57%, Sn 43%"}, {"frequency_cm-1": 85, "symmetry": "B1", "area_percent_of_strongest": "<1", "kinetic_energy_and_motion": "Sn 53%, F 47%"}, {"frequency_cm-1": 93, "symmetry": "B2", "area_percent_of_strongest": 81, "kinetic_energy_and_motion": "Sn 84%, F 16%"}, {"frequency_cm-1": 95, "symmetry": "B1", "area_percent_of_strongest": "<1", "kinetic_energy_and_motion": "F 63%, Sn 37%"}, {"frequency_cm-1": 96, "symmetry": "E", "area_percent_of_strongest": 35, "kinetic_energy_and_motion": "Sn 78%, F 22%"}, {"frequency_cm-1": 125, "symmetry": "E", "area_percent_of_strongest": 2, "kinetic_energy_and_motion": "Sn 61%, F 39%"}, {"frequency_cm-1": 125, "symmetry": "B1", "area_percent_of_strongest": 26, "kinetic_energy_and_motion": "F 58%, Sn 42%; stretches Sn–F"}, {"frequency_cm-1": 157, "symmetry": "A1", "area_percent_of_strongest": 5, "kinetic_energy_and_motion": "F 61%, Sn 39%"}, {"frequency_cm-1": 168, "symmetry": "E", "area_percent_of_strongest": "<1", "kinetic_energy_and_motion": "F 97%"}, {"frequency_cm-1": 181, "symmetry": "E", "area_percent_of_strongest": "<1", "kinetic_energy_and_motion": "F 67%, Sn 33%"}, {"frequency_cm-1": 193, "symmetry": "B2", "area_percent_of_strongest": "<1", "kinetic_energy_and_motion": "F 100%"}, {"frequency_cm-1": 214, "symmetry": "E", "area_percent_of_strongest": 1, "kinetic_energy_and_motion": "F 84%, Sn 16%"}, {"frequency_cm-1": 214, "symmetry": "B2", "area_percent_of_strongest": 1, "kinetic_energy_and_motion": "F 94%"}, {"frequency_cm-1": 218, "symmetry": "A1", "area_percent_of_strongest": 4, "kinetic_energy_and_motion": "F 93%"}, {"frequency_cm-1": 342, "symmetry": "B1", "area_percent_of_strongest": 2, "kinetic_energy_and_motion": "F 87%; stretches Sn–F"}, {"frequency_cm-1": 370, "symmetry": "E", "area_percent_of_strongest": 6, "kinetic_energy_and_motion": "F 88%; stretches Sn–F"}, {"frequency_cm-1": 372, "symmetry": "A1", "area_percent_of_strongest": 100, "kinetic_energy_and_motion": "F 89%; stretches Sn–F"}, {"frequency_cm-1": 447, "symmetry": "B2", "area_percent_of_strongest": 1, "kinetic_energy_and_motion": "F 90%; stretches Sn–F"}, {"frequency_cm-1": 451, "symmetry": "E", "area_percent_of_strongest": 8, "kinetic_energy_and_motion": "F 89%; stretches Sn–F"}], "optical_modes_by_where_symmetry_allows_them": {"Raman": "4A1 + 5B1 + 4B2", "infrared": "4A2", "Raman and infrared": "8E"}, "mean_electronic_permittivity": 3.23}, "ground_state": {"method": "r²SCAN", "program": "dft", "energy_above_hull_meV_per_atom": 8, "magnetic_order": "none"}, "notes_on_the_results": {"notes": ["Its lines under 50 cm⁻¹ aren't counted among the strongest, in the shares or in the efficiencies. They lie close to the laser's own line, and their areas go nearly as the inverse square of an unsure frequency. As calculated, and in percent of the strongest line above 50 cm⁻¹, those areas are 22 at 34 and 11 at 42 cm⁻¹.", "The line at 72 cm⁻¹ is 82% as strong as the strongest, so a small error could make them change places.", "In the vibration at 372 cm⁻¹, with the largest move of an atom taken as 0.1 Å, the first-order changes of length include −0.08 to +0.11 Å for Sn–F (2.08 to 2.31 Å long, and changing most at 2.08).", "Polar modes are given at their transverse frequencies, with only the Raman area that is scattered within about 15 cm⁻¹ of those. Their longitudinal and oblique waves scatter at other frequencies, up to 507 cm⁻¹, and are left out of the lines, the total and the shares.", "Its harmonic spectrum, by frozen waves, leaves it unsettled whether any mode is imaginary. The lowest came out at 12i cm⁻¹ at q = (0, 0, 1/3).", "The remaining notes are on the crystal's structure and ground state.", "The crystal lies 8 meV per atom above another structure of this formula, one from our own calculations in space group Pbcn."]}, "run_times": {"this_property": ["r²SCAN DFPT Γ-point phonons, permittivity and Born charges with their ground state (12 atoms, 75 k-points, further k-points of its own for the field's response): 33 s on 16 vCPUs (AMD EPYC).", "r²SCAN DFPT Raman tensors and χ⁽²⁾ with their ground state (12 atoms, 18 k-points, 75-point k-mesh for the density and further k-points of its own for the field's response): 45 s on 16 vCPUs (AMD EPYC).", "Together these used 21 vCPU-minutes."]}}